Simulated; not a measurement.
{"formula": "Ba2PdIn4Ga3", "space_group": "P-4m2", "property": "electric field gradients and quadrupole couplings", "method": {"name": "r²SCAN", "program": "dft", "known_error": "In our tests on 74 crystals, 83 quadrupole couplings of various elements lay typically 10% from the measured ones, and within 25% four times in five, though small ones can be far off."}, "notes": ["The gradients are for atoms at rest. Vzz is the tensor's principal value of largest size. A coupling is the size of eQVzz/h, for the isotope's tabulated quadrupole moment Q (Stone, IAEA, INDC(NDS)-0833, 2021). A site's number counts its element's sites in the structure's order.", "Spin–orbit coupling is left out, which can move the gradients at and beside In. In our tests it moved some heavy elements' by next to nothing, and Bi's in Bi₂Se₃ by over half."], "caution": "Some of these results are doubtful; see the notes after them.", "structure": {"cell": {"a": 4.779, "c": 11.317}, "sites": [["Ba", "2g", 0, 0.5, 0.2423], ["Pd", "1a", 0, 0, 0], ["In", "1c", 0.5, 0.5, 0.5], ["In", "1d", 0, 0, 0.5], ["In", "2g", 0, 0.5, 0.8824], ["Ga", "1b", 0.5, 0.5, 0], ["Ga", "2g", 0, 0.5, 0.6385]], "relaxed_in": "r²SCAN", "starting_structure": "a calculated one from the Alexandria database"}, "values": {"sites": {"Ba": {"Vzz_1e21_V_per_m2": -2.66, "asymmetry": 0.63, "isotope": "137Ba", "quadrupole_coupling_size_MHz": 15.2, "highest_NQR_line_MHz": 8.07}, "Pd": {"Vzz_1e21_V_per_m2": null}, "In1": {"Vzz_1e21_V_per_m2": -9.46, "asymmetry": 0.0, "isotope": "115In", "quadrupole_coupling_size_MHz": 177, "highest_NQR_line_MHz": 29.4}, "In2": {"Vzz_1e21_V_per_m2": -7.98, "asymmetry": 0.0, "isotope": "115In", "quadrupole_coupling_size_MHz": 149, "highest_NQR_line_MHz": 24.8}, "In3": {"Vzz_1e21_V_per_m2": 1.86, "asymmetry": 0.01, "isotope": "115In", "quadrupole_coupling_size_MHz": 34.8, "highest_NQR_line_MHz": 5.8}, "Ga1": {"Vzz_1e21_V_per_m2": -4.92, "asymmetry": 0.0, "Vzz_axis": "along c", "isotope": "69Ga", "quadrupole_coupling_size_MHz": 20.3, "highest_NQR_line_MHz": 10.2}, "Ga2": {"Vzz_1e21_V_per_m2": -0.41, "asymmetry": 0.08, "Vzz_axis": "along c (towards a neighbouring In)", "isotope": "69Ga", "quadrupole_coupling_size_MHz": 1.69, "highest_NQR_line_MHz": 0.845}}}, "ground_state": {"method": "r²SCAN", "program": "dft", "energy_above_hull_meV_per_atom": 57, "magnetic_order": "none"}, "notes_on_the_results": {"notes": ["In 10²¹ V/m², Vzz comes out as +1.06 (asymmetry 0.00) at Pd. That isn't given as a value, since it changes much with the k-points.", "At Ga2, a coarser mesh of k-points changes the gradient by 11%.", "By Löwdin's projections, Ga1's p orbital along the axis of Vzz holds 0.79 electrons, and the two across it 0.70 each on average; Ga2's p orbital along the axis of Vzz holds 0.74 electrons, and the two across it 0.74 each on average. These counts move charge from anions to cations, so they compare only between sites with like neighbours, and to about 0.03 electron. In our tests an imbalance of under 0.2 electron followed the gradient poorly.", "At Ba, In1, In2 and In3, a coarser mesh of k-points may change the gradient by up to a quarter, or by 0.04 × 10²¹ V/m² where it is small."]}, "run_times": {"this_property": ["r²SCAN single point with electric field gradients, 2 runs (10 atoms): 20 s (726 k-points) and 29 s (1,440 k-points) on 16 vCPUs (AMD EPYC).", "r²SCAN single point (10 atoms, 384 k-points): 46 s on 4 vCPUs (AMD EPYC).", "Together these used 16 vCPU-minutes."]}}